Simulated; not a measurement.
{"step": "H2* + I* → HI* + H*", "face": "tetragonal MoSi₂(110)", "about": "Part of a network of reactions for the thermal atomic layer deposition of MoSi2 on itself. The slab was cut from the crystal at rev-vdW-DF2's lattice (a = 3.215, c = 7.867 Å), and is 6.8 Å thick, with its lowest 50% of atoms held and Mo and Si outermost. In rev-vdW-DF2 its surface energy is 8% above that of the lowest face that was tried, (112), at chemical potentials midway between those of the film's equilibria with its two neighbouring solids. In rev-vdW-DF2's tests of this slab with Cl, CO and an adatom, a finer k-mesh than the energies' moved an energy of adsorption by up to 0.005 eV (0.2%), a wider cell (where the site was the same) by 0.007 eV (0.3%), and more held layers by 0.04 eV (2.1%), where the percentages are of those energies' mean size. The film is taken to be this form of the crystal, though it may grow in another, or be amorphous.", "method": "Plane-wave PAW DFT in our DFT code. rev-vdW-DF2 made the structures and vibrations, from starts that learned potentials proposed, and r²SCAN+rVV10, optB88-vdW and RPBE are single points on those structures. optB88-vdW is close kin to rev-vdW-DF2, so their agreement shows little, and RPBE has no dispersion, so it binds large fragments too weakly. A star marks what is adsorbed. Each fragment is alone in its cell on a clean face, where a film that grows is crowded and rough. Energies are electronic, with no zero-point energy unless they say so. The slab is Mo28Si56, with its lowest 42 atoms held, in a cell of 1.25 nm² by 22.5 Å, with a dipole correction. Its k-mesh is 2×2 shifted for structures and 3×3 for energies, which are extrapolated from a Gaussian smearing of 0.2 eV. Each energy had a search for lower electronic states. rev-vdW-DF2's also tested for a magnet, and the other methods have spin only where it found one. Wavenumbers are with the slab held still, so by the reduced mass the stretch of a bond to one of its atoms is too low, by up to about half where that atom is much the lighter. Reactants and products are each at their lowest found, and apart, from runs that aren't among those timed here. For a metal complex that any cycle doses, a whole silane, H2, O2, O3 and N2O, that is only among the forms in which it lands from the gas. Atoms count as bonded within 1.22 times the sum of their covalent radii plus 0.1 Å, and hollows of different stacking aren't told apart.", "search": "The learned potential PET-MAD began 18 scans and 40 guesses with the bonds half made, and refined the lowest, which it also tried at 24 other places. Another learned potential climbed from 32 copies of the lowest tops. DFT tried 2 of the lowest paths, and a lower one may exist. Moves between sites and conformers are taken to be faster than the step. One calculator jumped between all these structures, which is the likely cause of any warning on its trajectory's energy.", "known_errors": ["Against 15 barriers of small molecules on Ru, Rh, Ir and NiAl, derived from measurements (three are those of functionals that match molecular beams, one of them RPBE), the mean absolute error was 0.41 eV (46% of the mean size) in rev-vdW-DF2, 0.50 (55%) in r²SCAN+rVV10, 0.35 (39%) in optB88-vdW and 0.16 (18%) in RPBE. On average rev-vdW-DF2 put the 7 from the gas 0.56 eV (77%) too low, the 5 splittings on the surface 0.29 eV (31%) too low and the 3 recombinations 0.28 eV (22%) too high. In rev-vdW-DF2, 29 differences between them of over 0.2 eV (0.87 on average) were 58% off, and 86% had the right sign. So rev-vdW-DF2 missed our pass mark (0.2 eV and 25%, with differences under 50% off and 85% right in sign). RPBE met it. Trends between faces are barely tested. No measured case had a halogen, a precursor or a large ligand, or was on Mo or a silicide.", "A random 162 steps were searched again on PET-MAD alone, about three times as hard and from another seed. In rev-vdW-DF2 its top was over 0.1 eV lower (about 14% of a typical barrier) in 24, and that much higher in 11. Only 10 of the lower ones were converged saddles that lead to the products, and those were at most 0.5 eV lower.", "As a test of the program alone, VASP made r²SCAN+rVV10 single points on the same structures for 1099 steps of smaller fragments without spin. Its barriers differed from our DFT code's by a mean 0.004 eV (0.6% of their mean size), and by at most 0.03."], "outcome": "The top is a saddle that was converged on DFT's forces, with a negative curvature along its mode. DFT relaxations from its two sides gave the structures before and after it. Those could stop at 0.05 eV/Å, so either may be a shelf and no true minimum.", "top_above_the_reactants_eV": {"rev-vdW-DF2": 1.33, "r²SCAN+rVV10": 1.44, "optB88-vdW": 1.35, "RPBE": 1.36, "range": "0.11 eV, 8% of their mean size (0.11 eV without RPBE)"}, "reaction_energy_eV": {"rev-vdW-DF2": 1.32, "r²SCAN+rVV10": 1.43, "optB88-vdW": 1.34, "RPBE": 1.34, "range": "0.11 eV, 8% of their mean size (0.11 eV without RPBE)", "signs": "agree"}, "rates": {"about": "By transition-state theory, at kT/h over the highest in free energy of the top and the two sides, with no tunnelling, diffusion or count of equivalent paths. Where two fragments meet, a constant is per site, and is to be multiplied by both coverages. The adsorbate's atoms vibrate harmonically on a rigid slab, with imaginary modes and those under 50 cm⁻¹ raised to that, which understates the entropy of what is loosely bound.", "°C": [200, 300, 400], "forward": {"rev-vdW-DF2_zero_point_change_to_the_top_eV": -0.09, "rev-vdW-DF2_prefactor_over_the_top_at_300_°C_per_s": "1.7e+12", "log10_rate_constant_per_s": {"rev-vdW-DF2": [-1.0, 1.3, 3.0], "r²SCAN+rVV10": [-2.2, 0.3, 2.1], "optB88-vdW": [-1.2, 1.2, 2.8], "RPBE": [-1.4, 1.0, 2.7], "range": [1.2, 1.0, 0.9], "range_without_RPBE": [1.2, 1.0, 0.9]}}, "backward": {"rev-vdW-DF2_zero_point_change_to_the_top_eV": 0.0, "rev-vdW-DF2_prefactor_over_the_top_at_300_°C_per_s": "8.8e+11", "log10_rate_constant_per_s": {"rev-vdW-DF2": [11.9, 11.9, 11.9], "r²SCAN+rVV10": [11.9, 11.9, 11.9], "optB88-vdW": [11.9, 11.9, 11.9], "RPBE": [11.7, 11.8, 11.8], "range": [0.2, 0.1, 0.1], "range_without_RPBE": [0.0, 0.0, 0.0]}}}, "in_rev-vdW-DF2": {"apart": {"H2*": "H to 1 Mo (×2)", "I*": "I to 1 Mo", "H*": "H to 1 Mo", "HI*": "I to 1 Mo"}, "along_the_path": {"before": {"eV_against_the_top_on_the_structures_mesh": -1.33, "parting_H1–H2_Å": 0.84, "forming_H2–I3_Å": 4.04, "bonded": "H to 1 Mo (×2); I to 1 Mo"}, "top": {"eV_against_the_top_on_the_structures_mesh": 0.0, "parting_H1–H2_Å": 2.19, "forming_H2–I3_Å": 1.67, "bonded": "H to 1 Mo; I to 1 Mo"}, "after": {"eV_against_the_top_on_the_structures_mesh": -0.01, "parting_H1–H2_Å": 2.79, "forming_H2–I3_Å": 1.66, "bonded": "H to 1 Mo; I to 1 Mo"}}, "at_the_top": {"bonds_to_the_slab_Å": {"H1–Mo(s)": [1.79], "I3–Mo(s)": [2.9]}, "own_bonds_Å": {"H2–I3": 1.67}, "bader_charge_e": -0.32, "bader_charges_e": {"H1": -0.36, "H2": -0.01, "I3": 0.06}, "work_function_eV": {"clean": 4.45, "with_it": 4.32}, "d_band_centre_of_the_bonded_atoms_when_clean_eV": -0.11, "largest_move_of_a_slab_atom_Å": 0.07, "wavenumbers_cm-1": "15i 39 85 269 284 342 526 1527 1841", "structure_Å": "H1 0.00 0.00 1.71; H2 -1.83 -0.67 2.72; I3 -3.37 -1.32 2.81; Mo(s) 0.34 0.06 -0.05; Mo(s) -3.88 -1.42 -0.05"}}, "run_times": ["a search for a fragment's poses with the learned potential PET-MAD (86 atoms): 296 s on 16 vCPUs (AMD EPYC).", "a search for a step's saddles with the learned potential PET-MAD (87 atoms): 2,365 s on 16 vCPUs (AMD EPYC).", "rev-vdW-DF2 search for a saddle and its ends in our DFT code, with the learned potential PET-MAD choosing the steps (87 atoms): 894 s on 16 vCPUs (Intel Xeon).", "rev-vdW-DF2 relaxation of a slab in our DFT code (84 atoms): 23 s on 16 vCPUs (AMD EPYC).", "rev-vdW-DF2 single point on a slab in our DFT code, with a search for lower electronic states, 3 runs (84 to 87 atoms): 35 to 324 s each on 16 vCPUs (AMD EPYC, Intel Xeon).", "r²SCAN+rVV10 single point on a slab in our DFT code, with a search for lower electronic states, 2 runs (84 to 87 atoms): 251 to 260 s each on 16 vCPUs (Intel Xeon).", "optB88-vdW single point on a slab in our DFT code, with a search for lower electronic states, 2 runs (84 to 87 atoms): 63 to 84 s each on 16 vCPUs (Intel Xeon).", "RPBE single point on a slab in our DFT code, with a search for lower electronic states, 2 runs (84 to 87 atoms): 35 to 101 s each on 16 vCPUs (AMD EPYC, Intel Xeon).", "searches for saddles and their ends with a learned potential, and not DFT (87 atoms): 23 s on one shared H100.", "rev-vdW-DF2 force constants of an adsorbate by finite differences in our DFT code (87 atoms): 342 s on 16 vCPUs (Intel Xeon)."]}